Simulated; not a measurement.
{"what": "The passage of one Cs atom through monolayer 1H-MoS₂ with O in place of one S of the upper face.", "series": ["Metals through monolayer 1H-MoS₂ with O in place of one S of the upper face (the metal changes)", "Cs through openings in monolayer 1H-MoS₂ (the opening changes)", "Cs through sheets with O in place of one chalcogen of the upper face (the sheet changes)"], "method": "Plane-wave PAW DFT in our DFT code, with a smooth cutoff about 540 eV, Gaussian smearing of 0.01 eV, a dipole correction and a search for lower electronic states at each minimum and top. Structures, and every value that names no other method, are from r²SCAN+rVV10 on Γ alone, at its own lattice constant. The values of HSE06+rVV10, rev-vdW-DF2, RPBE are single points at those structures, and not their own minima or saddles. HSE06's rVV10 has our DFT code's own fitted damping. RPBE has no dispersion. Each value under energies includes the change that r²SCAN+rVV10 gave on a Γ-centred 3×3 k-mesh. The periodic cell is neutral, with one guest, and the sheet free-standing, with no substrate, metal film or field. Energies are static, with no zero-point or thermal terms, and with collinear spin and no spin–orbit coupling.", "search": "The learned potential PET-MAD-S 1.6 proposed the structures: it dropped the atom on up to ten spots of each face (or of one, where they're alike) and put it at 16 random places in the sheet, all within 2.4 Å of the defect's middle, and relaxed 3 ways through, of which 2 had their minima relaxed in DFT. The minima and tops given here were then relaxed in r²SCAN+rVV10, with every atom free and the cell fixed, the tops by a climbing elastic band. The atom was also dropped into the widest channel in r²SCAN+rVV10 itself. The path is the lowest over all those hops, which may be joined through copies by symmetry. Hops that looked far lower than the highest weren't climbed. No path was tried on which the atom stays behind in place of one of the sheet's, so a lower route may exist.", "lab_check": "The barriers are unchecked, as we found no measured one for a metal's passage through a known opening. Against related measurements, mostly on supported sheets or bulk crystals, r²SCAN+rVV10 missed two of our marks. Taking a top under the free atom's energy plus 0.3 eV as passable, it gave 4 of 5 reported outcomes (3 of them inferred with DFT's help), but not the only one that was blocked, Au at bilayer silica. For K on graphene it gave a binding 46% (0.46 eV) stronger, and a height just over 7% lower, than those on graphite, against marks of 25% and 7%. It met our marks on 6 bond lengths in graphene's holes (1.2% off on average; 4 are EXAFS fits of N-doped carbon powders) and on adatoms' sites and magnetism (5 of 6 right, but not Co's site).", "known_errors": "The search can miss a lower path or minimum. A second one, with other random starts and twice the effort, moved 5 of 58 random cases' barriers by over 0.1 eV: one down by 0.4 eV (53%), and four up by 8 to 14%. Another learned potential led DFT to a barrier over 0.1 eV lower in 2 of 27 (by 4 to 5%), and to such a deeper minimum in 1 of 28 (by 7% of its binding). Cells about twice as large moved 10 barriers by 0.05 eV on average (1.5% of their mean, but 45% of the smallest), and their binding energies by up to 7%, though the cases that depend most on the k-mesh weren't among them. In 4 cases VASP, on the same structures, differed by up to 0.02 eV in the barrier (at most 8%) and up to 0.13 eV in the binding energy (29% of that one).", "definitions": "A minimum counts if the guest has pulled none of the sheet's atoms from its place and lies within 3.2 Å of the defect's axis, or else only where no other was found. A landing is the lowest such one that an atom dropped from that side relaxed into, which can lie within the sheet, or at which the proposed paths stopped at over 2.1 Å from the middle on that side, if the way from there has the same top. A barrier is the path's top over that landing, so it leaves out the energy to get away again afterwards. The binding energy is the free atom's and the empty sheet's, less that of the deepest minimum that counts, which needn't lie on the path. A height is over the sheet's middle plane, as that lies about the atom. The solid metal is bcc Cs.", "empty_sheet": {"cell": "Mo27S53O1", "unstrained_lattice_constant_A": 3.172, "faces_are_alike": false, "widest_straight_channel_radius_to_the_nuclei_A": 1.78, "cell_moment_muB": {"r²SCAN+rVV10": 0.0, "HSE06+rVV10": 0.0, "rev-vdW-DF2": 0.0, "RPBE": 0.0}, "highest_filled_and_lowest_empty_level_from_the_upper_vacuum_eV": {"r²SCAN+rVV10": [-6.13, -4.46], "HSE06+rVV10": [-6.46, -4.34]}, "about": "This is the lowest form that was found from starts near the plain cut. One whose atoms have hopped to other sites could be lower.", "largest_move_as_the_opening_relaxed_A": 0.18}, "free_atom_moment_muB": {"r²SCAN+rVV10": 1.0, "HSE06+rVV10": 1.0, "rev-vdW-DF2": 1.0, "RPBE": 1.0}, "energies": {"barrier_from_above_eV": {"r²SCAN+rVV10": 13.55, "HSE06+rVV10": 12.54, "rev-vdW-DF2": 13.03, "RPBE": 13.65}, "barrier_from_below_eV": {"r²SCAN+rVV10": 13.04, "HSE06+rVV10": 12.04, "rev-vdW-DF2": 12.54, "RPBE": 13.31}, "binding_energy_eV": {"r²SCAN+rVV10": 2.7, "HSE06+rVV10": 2.69, "rev-vdW-DF2": 2.34, "RPBE": 1.74}, "top_over_the_free_atom_eV": {"r²SCAN+rVV10": 10.85, "HSE06+rVV10": 9.85, "rev-vdW-DF2": 10.68, "RPBE": 11.91}, "deepest_minimum_over_the_solid_metal_eV": {"r²SCAN+rVV10": -1.92}, "top_over_the_solid_metal_eV": {"r²SCAN+rVV10": 11.63}, "deepest_minimum_over_an_adatom_on_the_perfect_sheet_eV": {"r²SCAN+rVV10": -0.52, "HSE06+rVV10": -0.51, "rev-vdW-DF2": -0.5, "RPBE": -0.36}, "top_over_an_adatom_on_the_perfect_sheet_eV": {"r²SCAN+rVV10": 13.03, "HSE06+rVV10": 12.03, "rev-vdW-DF2": 12.53, "RPBE": 13.29}}, "agreement": {"barrier_from_above": "The 4 functionals span 1.11 eV (8% of r²SCAN+rVV10's value), and agree on the sign.", "binding_energy": "The 4 functionals span 0.96 eV (36% of r²SCAN+rVV10's value), and agree on the sign.", "top_over_the_free_atom": "The 4 functionals span 2.06 eV (19% of r²SCAN+rVV10's value), and agree on the sign."}, "rates": {"about": "log₁₀ of the passages a second of an atom at the upper landing, by Arrhenius's law with an assumed, and not calculated, attempt frequency of 10¹³ per second. It leaves out getting away on the far side, and the atom's leaving by easier ways.", "at_100_C": {"r²SCAN+rVV10": -170.0, "HSE06+rVV10": -156.4, "rev-vdW-DF2": -163.0, "RPBE": -171.4, "spread_in_decades": 15.0}, "at_400_C": {"r²SCAN+rVV10": -88.4, "HSE06+rVV10": -80.9, "rev-vdW-DF2": -84.6, "RPBE": -89.2, "spread_in_decades": 8.3}}, "landing_from_above": {"height_A": 3.84, "nearest_neighbours_A": {"O": [2.76]}, "guest_hirshfeld_moment_muB": 0.0, "guest_bader_charge_e": 0.91, "largest_move_of_a_sheet_atom_A": 0.02, "cell_moment_muB": {"r²SCAN+rVV10": 1.0, "HSE06+rVV10": 1.0, "rev-vdW-DF2": 1.0, "RPBE": 1.0}, "about_the_moments": "On the finer k-mesh r²SCAN+rVV10 gives the cell 0.56 μB, so these moments, and the splitting of any levels, come partly from the coarser one.", "highest_filled_and_lowest_empty_level_from_the_upper_vacuum_eV": {"r²SCAN+rVV10": [-3.59, -3.52], "HSE06+rVV10": [-3.7, -3.41]}}, "landing_from_below": {"height_A": -4.42, "nearest_neighbours_A": {"S": [3.39, 3.39, 3.44]}, "guest_hirshfeld_moment_muB": 0.0, "guest_bader_charge_e": 0.91, "largest_move_of_a_sheet_atom_A": 0.03, "cell_moment_muB": {"r²SCAN+rVV10": 1.0, "HSE06+rVV10": 1.0, "rev-vdW-DF2": 1.0, "RPBE": 1.0}, "about_the_moments": "On the finer k-mesh r²SCAN+rVV10 gives the cell 0.56 μB, so these moments, and the splitting of any levels, come partly from the coarser one.", "highest_filled_and_lowest_empty_level_from_the_upper_vacuum_eV": {"r²SCAN+rVV10": [-4.56, -4.49], "HSE06+rVV10": [-4.67, -4.38]}}, "top_of_the_path": {"height_A": -0.17, "nearest_neighbours_A": {"O": [2.36], "Mo": [2.45, 2.94, 2.94, 3.38, 3.39], "S": [2.77, 3.02, 3.03, 3.17, 3.18, 3.51]}, "guest_hirshfeld_moment_muB": 0.07, "guest_bader_charge_e": 0.65, "sheet_bonds_opened": ["Mo–O from 2.06 to 4.56 Å", "Mo–S from 2.41 to 4.98 Å"], "sheet_bonds_made": ["Mo–S from 4.07 to 2.46 Å", "Mo–S from 4.02 to 2.44 Å"], "largest_move_of_a_sheet_atom_A": 1.8, "cell_moment_muB": {"r²SCAN+rVV10": 1.0, "HSE06+rVV10": 1.0, "rev-vdW-DF2": 1.0, "RPBE": 1.0}, "highest_filled_and_lowest_empty_level_from_the_upper_vacuum_eV": {"r²SCAN+rVV10": [-5.4, -4.94], "HSE06+rVV10": [-5.78, -4.83]}, "energy_of_bending_the_sheet_alone_eV": 9.41}, "path": {"about": "From above to below, in r²SCAN+rVV10, without the finer mesh. Energies count from the landing from above, and the images' include the smearing's entropy.", "steps": [{"minimum_eV": 0.0, "height_A": 3.84, "nearest_neighbours_A": {"O": [2.76]}}, {"hop": "climbed", "top_eV": 13.6, "images_height_A": [3.84, 3.45, 2.7, 1.13, -0.17, -1.58, -2.99, -3.9, -4.42], "images_eV": [0.0, 2.53, 7.25, 12.14, 13.6, 11.75, 8.16, 3.16, 0.51], "images_cell_moment_muB": [1.0, 1.0, 1.0, 1.0, 1.0, 1.0, 3.0, 1.0, 1.0]}, {"minimum_eV": 0.51, "height_A": -4.42, "nearest_neighbours_A": {"S": [3.39, 3.39, 3.44]}}], "crosses_this_far_from_the_axis_A": 1.1, "higher_paths_tops_eV": [14.37]}, "structures": {"about": "Cartesian positions in Å, from r²SCAN+rVV10, of the guest and of 24 of the sheet's atoms about its way.", "cell": [[14.276, 8.242, 0.0], [-14.276, 8.242, 0.0], [0.0, 0.0, 17.0]], "empty": ["Mo 3.16 -1.82 -0.02", "Mo 1.52 0.88 -0.08", "S 3.10 0.01 1.53", "S 3.17 0.01 -1.58", "S -4.75 2.74 1.57", "S -4.76 2.75 -1.55", "Mo -1.52 0.88 -0.08", "O 0.00 0.00 1.00", "S 0.00 0.00 -1.73", "Mo -3.17 3.65 0.00", "S -1.55 2.68 1.53", "S -1.60 2.74 -1.58", "Mo 0.00 3.64 -0.02", "S 1.55 2.68 1.53", "S 1.60 2.74 -1.58", "Mo -3.16 -1.82 -0.02", "S -1.54 -2.68 1.53", "S -1.57 -2.75 -1.58", "Mo 0.00 -1.75 -0.08", "S 1.54 -2.68 1.53", "S 1.57 -2.75 -1.58", "Mo -4.74 0.92 0.00", "S -3.10 0.01 1.53", "S -3.17 0.01 -1.58"], "landing_from_above": ["Cs -0.02 0.00 3.74", "Mo 3.16 -1.82 -0.03", "Mo 1.53 0.88 -0.10", "S 3.10 0.00 1.52", "S 3.18 0.01 -1.59", "S -4.75 2.74 1.57", "S -4.77 2.75 -1.54", "Mo -1.53 0.88 -0.09", "O 0.00 0.00 0.98", "S 0.00 0.00 -1.74", "Mo -3.17 3.65 0.00", "S -1.55 2.68 1.52", "S -1.60 2.75 -1.58", "Mo 0.00 3.65 -0.03", "S 1.55 2.68 1.52", "S 1.60 2.75 -1.59", "Mo -3.16 -1.82 -0.03", "S -1.54 -2.68 1.52", "S -1.58 -2.76 -1.58", "Mo 0.00 -1.77 -0.09", "S 1.54 -2.69 1.52", "S 1.58 -2.76 -1.58", "Mo -4.74 0.92 0.01", "S -3.10 0.00 1.52", "S -3.18 0.01 -1.58"], "landing_from_below": ["Cs -1.80 1.03 -4.47", "Mo 3.15 -1.82 -0.03", "Mo 1.53 0.88 -0.08", "S 3.10 0.01 1.52", "S 3.18 0.01 -1.58", "S -4.75 2.74 1.56", "S -4.77 2.75 -1.55", "Mo -1.52 0.88 -0.08", "O 0.01 0.00 0.97", "S 0.02 -0.01 -1.74", "Mo -3.18 3.65 0.01", "S -1.56 2.68 1.52", "S -1.59 2.76 -1.56", "Mo 0.01 3.65 -0.02", "S 1.56 2.68 1.52", "S 1.60 2.75 -1.58", "Mo -3.15 -1.84 -0.02", "S -1.54 -2.69 1.52", "S -1.58 -2.76 -1.58", "Mo 0.00 -1.77 -0.08", "S 1.54 -2.69 1.52", "S 1.58 -2.76 -1.58", "Mo -4.75 0.92 0.01", "S -3.10 0.01 1.52", "S -3.19 0.00 -1.56"], "top_of_the_path": ["Cs -0.98 0.55 -0.28", "Mo 3.40 -1.97 -0.08", "Mo 1.96 0.65 -0.21", "S 3.38 -0.13 1.50", "S 3.58 -0.14 -1.68", "S -4.73 2.73 1.55", "S -4.76 2.75 -1.48", "Mo -3.08 1.78 -0.01", "O 0.79 -0.44 0.93", "S 0.85 -0.48 -2.08", "Mo -3.23 4.21 0.04", "S -1.70 3.05 1.55", "S -1.77 3.16 -1.59", "Mo -0.03 3.80 -0.03", "S 1.49 2.52 1.41", "S 1.53 2.65 -1.59", "Mo -3.31 -1.87 -0.03", "S -1.45 -2.55 1.41", "S -1.54 -2.65 -1.59", "Mo 0.41 -2.04 -0.21", "S 1.80 -2.86 1.50", "S 1.91 -3.03 -1.69", "Mo -5.26 0.70 0.04", "S -3.50 -0.05 1.55", "S -3.63 -0.05 -1.59"]}, "run_times": ["relaxation with r²SCAN+rVV10 in our DFT code (3 atoms): 6 s on 8 vCPUs (AMD EPYC).", "starting structures, relaxed by the learned potential PET-MAD-S 1.6 (81 atoms): 47 s on 4 vCPUs (AMD EPYC).", "r²SCAN+rVV10 relaxations in our DFT code, with searches for lower electronic states, 12 runs (81 to 82 atoms): 110 to 2,570 s each on 16 vCPUs (AMD EPYC, Intel Xeon).", "a search for resting places and paths, by the learned potential PET-MAD-S 1.6 (82 atoms): 714 s on 8 vCPUs (Intel Xeon).", "r²SCAN+rVV10 climbing elastic band in our DFT code, with a search for lower electronic states at its top, 2 runs (82 atoms): 4,463 to 6,956 s each on 16 vCPUs (AMD EPYC, Intel Xeon).", "single points in our DFT code, with searches for lower electronic states, by r²SCAN+rVV10, rev-vdW-DF2, RPBE, 5 runs (1 to 82 atoms): 75 to 4,034 s each on 16 vCPUs (AMD EPYC, Intel Xeon).", "HSE06+rVV10 single point in our DFT code, started from r²SCAN+rVV10's, with searches for lower electronic states, 4 runs (1 to 82 atoms): 16 to 143 s each on one H100.", "single points in our DFT code, with searches for lower electronic states, by r²SCAN+rVV10 (81 atoms): 285 s on 16 vCPUs (AMD EPYC).", "HSE06+rVV10 single point in our DFT code, started from r²SCAN+rVV10's, with searches for lower electronic states (81 atoms): 45 s on one H200.", "r²SCAN+rVV10 relaxation of the solid metal in our DFT code (1 atoms): 62 s on 8 vCPUs (Intel Xeon)."]}